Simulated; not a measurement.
{"formula": "La3Si3Cl2", "space_group": "C2/m", "property": "optical response and colour of a metal", "method": {"name": "r²SCAN+rVV10", "program": "dft", "known_error": "In our tests on 21 metals, its reflectance near 633 nm missed the measured one by 4 percentage points in the median, but by 19 to 28 in copper, TiN and AuAl₂, and in an earlier test by 38 in VN."}, "notes": ["The spectrum is that of independent particles, without local fields or spin–orbit coupling. The free electrons' damping isn't calculated, but taken as 0.1 eV. The transitions between bands are smeared by 0.1 eV, and their lifetimes, which would smooth peaks and dips, are left out.", "A reflectance is a flat surface's at normal incidence, and the colour is that of its mirror reflection in daylight. They and ε are means over polarisations. The film is free-standing and has that mean ε, and the sunlight is AM1.5G. The sphere is far smaller than the wavelength, and a value for a range is a mean over photon energy.", "r²SCAN+rVV10 misplaces the f levels of La, so the transitions from or to them are unreliable.", "The lowest plasmon is taken as the first energy at which ε₁ rises through zero with an ε₂ under 2, or under 5 if that zero is sharp. The strongest peak of energy loss can lie far higher. Over 8 eV ε₁ often grazes zero, so the plasmon can be many eV wide, and another zero could have counted. Its energy hasn't been tested against measurement."], "values": {"unscreened_plasma_energy_of_free_electrons_eV": 1.86, "least_unscreened_plasma_energy_over_polarisations_eV": 0.63, "polarisation_of_plasmon_and_onset": "in the direction in which the crystal conducts best", "lowest_plasmon_eV": 12.18, "interband_onset_eV": null, "reflectance_percent": {"450 nm": 37, "550 nm": 36, "633 nm": 39, "650 nm": 39}, "permittivity_at_633_nm": {"ε1": 7.1, "ε2": 12}, "interband_ε2": {"0.5 eV": 15, "0.75 eV": 14, "1 eV": 9.2, "1.25 eV": 10, "1.5 eV": 9.3, "2 eV": 12, "3 eV": 9.3, "5 eV": 5.8}, "colour_CIELAB": {"L*": 67, "a*": 2, "b*": -1, "C*": 2}, "sunlight_absorbed_by_an_opaque_piece_percent": 60, "daylight_through_a_10_nm_film_percent": 38, "width_of_hyperbolic_range_eV": 0.04, "absorption_of_a_small_sphere_in_water_um2_per_um3": {"400 to 700 nm": 14, "700 to 1350 nm": 6.4}, "mean_interband_ε2_from_800_to_2500_nm": 11}, "structure": {"cell": {"a": 18.078, "b": 4.248, "c": 10.621, "beta": 97.96}, "sites": [["La", "4i", 0.0359, 0, 0.3305], ["La", "4i", 0.1167, 0, 0.9908], ["La", "4i", 0.1806, 0, 0.6483], ["Si", "4i", 0.4116, 0, 0.2229], ["Si", "4i", 0.4356, 0, 0.4491], ["Si", "4i", 0.4814, 0, 0.8886], ["Cl", "4i", 0.2032, 0, 0.3724], ["Cl", "4i", 0.2735, 0, 0.892]], "relaxed_in": "r²SCAN+rVV10", "starting_structure": "a calculated one from the Materials Project"}, "ground_state": {"method": "r²SCAN+rVV10", "program": "dft", "energy_above_hull_meV_per_atom": 0, "magnetic_order": "none"}, "notes_on_the_results": {"notes": ["The free electrons' plasma energy is 1.86 eV (2.8 along b, 1.4 along c and 0.6 perpendicular to the bc plane). The plasmon is given for light polarised in the direction in which the crystal conducts best. That polarisation's ε₁ first rises through zero at 0.92 eV, but with an ε₂ of 13 that is too damped to count as a plasmon. The lowest zero that is sharp, or has little loss, is the plasmon at 12.18 eV.", "Up to 8 eV, the mean ε₂ of the transitions between bands has a local peak of 12 at 1.9 eV. For light polarised in the direction in which the crystal conducts best, the ε₂ of the transitions between bands is already over 1 at 0.3 eV, the lowest energy that is looked at, so no onset is given. A clear window, in which it stays under 1 just above the plasmon, is looked for only where the plasmon lies under 5 eV.", "At 633 nm, by axis, ε is 4.4 + 7.0i along b, 4.8 + 17i at 4° from c and 12 + 13i nearly perpendicular to the bc plane. Depending on the polarisation, the reflectance runs from 30 to 47%, a contrast of 17 points.", "The absorption of a small sphere of it in water has no strong, clear peak between 0.5 and 5 eV, but rises to 62 μm² per μm³ by 5 eV. The sphere's plasmon needs ε₁ near −3.5 and a small ε₂.", "From 3.88 eV to 5.37 eV, ε₁ is negative for one polarisation and positive for another, and that is the widest of several such stretches. But to count as hyperbolic it has to be larger in size than ε₂ in both, and no such range is 0.05 eV wide. Within that stretch it comes nearest at 4.06 eV, where ε is −1.3 + 8.1i at 29° from c and 1.6 + 10i along b."]}, "run_times": {"this_property": ["r²SCAN+rVV10 single point with independent-particle optics (16 atoms, 150 k-points, 184 empty bands): 50 min on 16 vCPUs (AMD EPYC)."]}}